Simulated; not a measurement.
{"material": "amorphous Al₀.₅Hf₀.₅O₁.₅N₀.₁₇ on Si", "family": "amorphous insulators on silicon, germanium and other cubic channels", "design": {"channel": "Si", "host": "Hf", "guest": "Al", "share": 0.5, "nitrogen": 0.1}, "what": "one periodic stack of amorphous Al₀.₅Hf₀.₅O₁.₅N₀.₁₇ and Si(001), with two interfaces", "formula": "Al23Hf23N9O83Si88", "method": "A stack is periodic, with two abrupt interfaces on Si(001), and has no native oxide, interlayer, hydrogen or fixed charge. The insulator has just enough extra anions to take the electrons of the faces' cut bonds. The insulator was melted and quenched between the faces by the learned potential PET-MAD, with every mass set to 25 u, under restraints that keep the channel whole, its back bonds free of anions, the anions apart and the film unpolarised. Then r²SCAN relaxed it for up to about eight steps at one k-point, with the channel's inner planes held, and lined up the two sides by the potentials at their atoms. The insulator's edges are medians over 6 cells of the glass alone, which PET-MAD quenched and r²SCAN relaxed. They are from PBE0 with 1/ε∞ of exact exchange, in one snapshot of PET-MAD's zero-point and 300 K vibrations. The channel's edges are HSE06's at r²SCAN's lattice, with the valence edge raised as spin–orbit coupling raises r²SCAN's. The code is our DFT code, but for the channel's lattice and spin–orbit shift and the glass's ε∞, which are VASP's.", "check_against_measurements": {"summary": "This method failed its check, against internal photoemission from one group on 12 channels and photoemission from seven groups on silicon. Between channels, a change in the insulator's conduction edge over the channel's valence edge was 0.68 eV off (root mean square), where 0.5 was allowed and predicting no change gives 0.70. A change of insulator was 0.69 eV off for electrons, against 0.64, and 0.87 for holes, against 0.92. Without silica, both were about twice as far off as predicting no change. Against internal photoemission, the conduction edges of insulators other than silica lay 0.5 eV too low on silicon, on average, and 0.5 eV too high on germanium. Barriers for holes were 0.7 eV too high on average, and Al₂O₃'s and HfO₂'s on silicon 0.9 to 2.3 eV too high. Nine of the alloy channels weren't compared, SiGe among them. The channel's gap, which the barrier for electrons subtracts, is unchecked, as are the density, the permittivity and the bonds.", "properties": {}}, "caveats": ["The potential feels no long-range field, and it sets where the ions near the interface end up, and so the interface's dipole. Melting eight pairs again in r²SCAN moved their mean barriers by up to 0.7 eV, and the standard errors leave that out.", "A stack has a gap if r²SCAN gives it over 0.3 eV at its one k-point. The others are averaged in, and the mean is unsound if they are the majority.", "By our own rule, a cell is partly crystallised if its cations' strongest Bragg peak is over half a perfect crystal's. Glassy ones have 0.15 to 0.4 of it, and some lie between.", "The hybrid's gaps of these glasses can miss those of real films by about 2 eV either way. Silica's is 9.9 eV against a measured 8.9 (Afanas'ev and Stesmans, 2000)."], "against_photoemission": "This very pair wasn't compared. In the check's Al₂Hf₂O₇ on Si, the insulator's conduction edge over the channel's valence edge is 0.76 eV below one group's measured value, and the barrier for holes is 1.77 eV above one group's measured value. Nitrogen moves the valence edge, and this design may miss by another amount.", "this_stack": {"electron_barrier_ev": 1.302, "hole_barrier_ev": 3.327, "r2scan_gap_at_one_k_point_ev": 0.715}, "mean_of_all_stacks": {"electron_barrier_ev": 1.439, "hole_barrier_ev": 3.192, "percent_with_a_gap": 100.0}, "partly_crystallised": false, "strongest_bragg_peak_of_the_cations": 0.217, "mean_atom_of_the_channel_faces": {"bonds_to_insulator_anions": 1.938, "bonds_to_insulator_cations": 0.0, "bonds_along_the_face": 0.0, "share_with_under_four_bonds": 0.062}, "largest_force_left_ev_angstrom": 0.041, "quench_ps": 13.8, "structure_from_learned_potential": {"lattice_angstrom": [[10.88, 0.0, 0.0], [0.0, 10.88, 0.0], [0.0, 0.0, 31.104]], "sites_fractional": [["Si", 0.9881, 0.9738, 0.4411], ["Si", 0.2682, 0.2746, 0.4412], ["Si", 0.033, 0.5286, 0.4463], ["Si", 0.2381, 0.7369, 0.4347], ["Si", 0.5367, 0.03, 0.4385], ["Si", 0.7379, 0.2413, 0.4348], ["Si", 0.4716, 0.4709, 0.4214], ["Si", 0.768, 0.7763, 0.4452], ["Si", 0.1271, 0.381, 0.3972], ["Si", 0.3756, 0.1263, 0.3982], ["Si", 0.124, 0.8746, 0.3931], ["Si", 0.3733, 0.632, 0.3893], ["Si", 0.6312, 0.3719, 0.3887], ["Si", 0.8835, 0.124, 0.3966], ["Si", 0.6339, 0.8797, 0.3955], ["Si", 0.8758, 0.6266, 0.4021], ["Si", 0.003, 0.2532, 0.3522], ["Si", 0.2521, 0.0026, 0.3517], ["Si", 0.997, 0.7466, 0.3516], ["Si", 0.2474, 0.4987, 0.349], ["Si", 0.4948, 0.2461, 0.3494], ["Si", 0.7564, 0.0032, 0.3505], ["Si", 0.5075, 0.7568, 0.3502], ["Si", 0.7572, 0.5075, 0.3514], ["Si", 0.125, 0.125, 0.3061], ["Si", 0.375, 0.375, 0.3061], ["Si", 0.125, 0.625, 0.3061], ["Si", 0.375, 0.875, 0.3061], ["Si", 0.625, 0.125, 0.3061], ["Si", 0.875, 0.375, 0.3061], ["Si", 0.625, 0.625, 0.3061], ["Si", 0.875, 0.875, 0.3061], ["Si", 0.0, 0.0, 0.2623], ["Si", 0.25, 0.25, 0.2623], ["Si", 0.0, 0.5, 0.2623], ["Si", 0.25, 0.75, 0.2623], ["Si", 0.5, 0.0, 0.2623], ["Si", 0.75, 0.25, 0.2623], ["Si", 0.5, 0.5, 0.2623], ["Si", 0.75, 0.75, 0.2623], ["Si", 0.125, 0.375, 0.2186], ["Si", 0.375, 0.125, 0.2186], ["Si", 0.125, 0.875, 0.2186], ["Si", 0.375, 0.625, 0.2186], ["Si", 0.625, 0.375, 0.2186], ["Si", 0.875, 0.125, 0.2186], ["Si", 0.625, 0.875, 0.2186], ["Si", 0.875, 0.625, 0.2186], ["Si", 0.0, 0.25, 0.1749], ["Si", 0.25, 0.0, 0.1749], ["Si", 0.0, 0.75, 0.1749], ["Si", 0.25, 0.5, 0.1749], ["Si", 0.5, 0.25, 0.1749], ["Si", 0.75, 0.0, 0.1749], ["Si", 0.5, 0.75, 0.1749], ["Si", 0.75, 0.5, 0.1749], ["Si", 0.125, 0.125, 0.1312], ["Si", 0.375, 0.375, 0.1312], ["Si", 0.125, 0.625, 0.1312], ["Si", 0.375, 0.875, 0.1312], ["Si", 0.625, 0.125, 0.1312], ["Si", 0.875, 0.375, 0.1312], ["Si", 0.625, 0.625, 0.1312], ["Si", 0.875, 0.875, 0.1312], ["Si", 0.0031, 0.0013, 0.0856], ["Si", 0.2453, 0.2505, 0.0861], ["Si", 0.0012, 0.5029, 0.0885], ["Si", 0.2505, 0.749, 0.0858], ["Si", 0.5008, 0.9992, 0.0859], ["Si", 0.7494, 0.247, 0.0875], ["Si", 0.4997, 0.5033, 0.0877], ["Si", 0.7464, 0.7521, 0.0871], ["Si", 0.121, 0.3828, 0.0427], ["Si", 0.3713, 0.1226, 0.0429], ["Si", 0.1274, 0.8731, 0.0405], ["Si", 0.3826, 0.6301, 0.0415], ["Si", 0.6188, 0.3706, 0.0459], ["Si", 0.8789, 0.1309, 0.0419], ["Si", 0.6234, 0.8719, 0.0402], ["Si", 0.8788, 0.63, 0.046], ["Si", 0.9686, 0.291, 0.9985], ["Si", 0.2717, 0.9796, 0.9974], ["Si", 0.9779, 0.7693, 0.9979], ["Si", 0.2702, 0.4883, 0.0015], ["Si", 0.4705, 0.2714, 0.001], ["Si", 0.7729, 0.9816, 0.0017], ["Si", 0.4806, 0.7698, 0.9912], ["Si", 0.7597, 0.49, 0.0085], ["O", 0.2571, 0.6238, 0.7205], ["N", 0.8552, 0.458, 0.5747], ["O", 0.035, 0.2214, 0.6389], ["O", 0.8466, 0.3837, 0.6675], ["Hf", 0.389, 0.3126, 0.8089], ["O", 0.6297, 0.6226, 0.6063], ["Al", 0.21, 0.5254, 0.6014], ["Hf", 0.5409, 0.067, 0.8346], ["N", 0.0772, 0.9335, 0.8451], ["Hf", 0.8361, 0.3094, 0.5347], ["Al", 0.511, 0.3215, 0.9094], ["O", 0.8985, 0.0389, 0.7879], ["Al", 0.4526, 0.2468, 0.6403], ["O", 0.1827, 0.1024, 0.5692], ["N", 0.7508, 0.4991, 0.8066], ["O", 0.3811, 0.3819, 0.448], ["N", 0.9426, 0.6375, 0.6568], ["O", 0.9906, 0.273, 0.7489], ["O", 0.5122, 0.7256, 0.9401], ["O", 0.4463, 0.3372, 0.7452], ["O", 0.7187, 0.0328, 0.9571], ["O", 0.5155, 0.228, 0.9541], ["O", 0.8728, 0.8739, 0.9875], ["O", 0.3436, 0.0073, 0.8513], ["Al", 0.0482, 0.7863, 0.8203], ["O", 0.7145, 0.1847, 0.5496], ["O", 0.4694, 0.665, 0.6819], ["Al", 0.5419, 0.1997, 0.7431], ["O", 0.2475, 0.9831, 0.6688], ["Hf", 0.6777, 0.7498, 0.5558], ["Al", 0.3674, 0.7731, 0.585], ["Hf", 0.6524, 0.0885, 0.5948], ["O", 0.8157, 0.6073, 0.8923], ["Al", 0.1627, 0.2443, 0.5993], ["O", 0.9826, 0.9466, 0.6182], ["O", 0.1374, 0.636, 0.4518], ["O", 0.4712, 0.1137, 0.6021], ["O", 0.8898, 0.3408, 0.8608], ["O", 0.4649, 0.1524, 0.6941], ["O", 0.2076, 0.2837, 0.8213], ["O", 0.0578, 0.0085, 0.4847], ["O", 0.0166, 0.2577, 0.9514], ["Al", 0.5898, 0.6308, 0.7182], ["Hf", 0.3243, 0.4512, 0.7087], ["O", 0.1597, 0.4875, 0.6604], ["O", 0.0085, 0.725, 0.9474], ["Hf", 0.31, 0.0134, 0.6061], ["O", 0.354, 0.8805, 0.7355], ["O", 0.2608, 0.8115, 0.9014], ["O", 0.6772, 0.9166, 0.5756], ["O", 0.2128, 0.0305, 0.9526], ["Al", 0.5929, 0.5698, 0.8112], ["O", 0.5552, 0.9429, 0.8887], ["Al", 0.0141, 0.3026, 0.8985], ["O", 0.1248, 0.7707, 0.6801], ["O", 0.0154, 0.4915, 0.4999], ["O", 0.9316, 0.0818, 0.7012], ["O", 0.715, 0.7358, 0.4919], ["Hf", 0.1723, 0.6228, 0.9026], ["Hf", 0.8034, 0.5516, 0.6282], ["N", 0.1935, 0.3881, 0.5722], ["N", 0.9996, 0.238, 0.538], ["O", 0.2166, 0.8164, 0.6088], ["O", 0.5075, 0.966, 0.4835], ["Hf", 0.7561, 0.8759, 0.767], ["Hf", 0.1084, 0.3863, 0.7834], ["Al", 0.1157, 0.3575, 0.5223], ["Al", 0.4193, 0.857, 0.508], ["Al", 0.9246, 0.511, 0.8617], ["O", 0.6314, 0.9295, 0.8064], ["O", 0.3789, 0.8797, 0.9835], ["O", 0.0211, 0.6942, 0.8666], ["Al", 0.7052, 0.9869, 0.9054], ["O", 0.1974, 0.3166, 0.7196], ["O", 0.6198, 0.2084, 0.7965], ["O", 0.7856, 0.1011, 0.6409], ["O", 0.8642, 0.7013, 0.5729], ["O", 0.9135, 0.764, 0.7896], ["Al", 0.9496, 0.0808, 0.6427], ["O", 0.1746, 0.7798, 0.7856], ["O", 0.2276, 0.5579, 0.9577], ["O", 0.0955, 0.626, 0.5785], ["N", 0.1975, 0.2459, 0.4868], ["O", 0.5234, 0.4292, 0.8266], ["O", 0.688, 0.5679, 0.9721], ["Al", 0.11, 0.1256, 0.5172], ["Al", 0.0844, 0.6183, 0.6911], ["Al", 0.9021, 0.7424, 0.9037], ["O", 0.6121, 0.2797, 0.6328], ["O", 0.8779, 0.8767, 0.4533], ["O", 0.6516, 0.5075, 0.683], ["Hf", 0.1999, 0.9918, 0.8905], ["O", 0.2796, 0.6109, 0.8513], ["O", 0.428, 0.423, 0.6553], ["Hf", 0.44, 0.7984, 0.8787], ["O", 0.3966, 0.8063, 0.8158], ["O", 0.3538, 0.6132, 0.6056], ["O", 0.3415, 0.9144, 0.5519], ["O", 0.427, 0.8603, 0.6301], ["Hf", 0.2823, 0.1358, 0.6999], ["O", 0.7308, 0.1046, 0.8655], ["O", 0.0019, 0.5166, 0.8103], ["O", 0.4163, 0.1165, 0.7813], ["O", 0.4957, 0.6068, 0.7661], ["O", 0.463, 0.4723, 0.9179], ["O", 0.0154, 0.5121, 0.7296], ["N", 0.2833, 0.2094, 0.6409], ["Hf", 0.2799, 0.948, 0.7875], ["O", 0.4648, 0.2279, 0.8647], ["Hf", 0.8625, 0.5959, 0.7658], ["O", 0.7921, 0.328, 0.4721], ["Hf", 0.02, 0.3567, 0.685], ["O", 0.6341, 0.141, 0.4497], ["Al", 0.0032, 0.1079, 0.751], ["O", 0.6639, 0.3798, 0.896], ["O", 0.8594, 0.392, 0.9887], ["O", 0.567, 0.6657, 0.8581], ["Al", 0.9596, 0.5724, 0.5529], ["Hf", 0.615, 0.565, 0.9146], ["O", 0.4901, 0.7451, 0.5434], ["N", 0.7199, 0.7033, 0.7439], ["O", 0.3181, 0.7894, 0.473], ["O", 0.361, 0.3721, 0.9922], ["Al", 0.6885, 0.3482, 0.6758], ["Al", 0.4939, 0.5698, 0.6354], ["O", 0.8386, 0.8923, 0.8897], ["Hf", 0.3124, 0.8025, 0.6787], ["Hf", 0.9245, 0.0394, 0.852], ["Al", 0.7668, 0.0989, 0.6973], ["O", 0.7005, 0.9745, 0.7197], ["O", 0.0488, 0.1497, 0.8787], ["O", 0.2806, 0.4673, 0.7791], ["O", 0.6891, 0.2322, 0.7158], ["Hf", 0.0345, 0.7756, 0.6191], ["O", 0.1599, 0.064, 0.7532], ["Hf", 0.3152, 0.6554, 0.7881], ["Hf", 0.709, 0.3337, 0.8367], ["O", 0.0602, 0.4646, 0.8939]]}, "structure_after_r2scan": {"lattice_angstrom": [[10.88, 0.0, 0.0], [0.0, 10.88, 0.0], [0.0, 0.0, 31.104]], "sites_fractional": [["Si", 0.9876, 0.9702, 0.4399], ["Si", 0.2679, 0.2717, 0.4404], ["Si", 0.0345, 0.5267, 0.445], ["Si", 0.2383, 0.7335, 0.4348], ["Si", 0.5375, 0.0279, 0.4384], ["Si", 0.7395, 0.2358, 0.4341], ["Si", 0.469, 0.4639, 0.42], ["Si", 0.7692, 0.7739, 0.4437], ["Si", 0.1275, 0.3785, 0.3968], ["Si", 0.3761, 0.1235, 0.3986], ["Si", 0.1253, 0.872, 0.3931], ["Si", 0.3743, 0.6301, 0.3896], ["Si", 0.6335, 0.3694, 0.3889], ["Si", 0.8842, 0.1207, 0.3961], ["Si", 0.6335, 0.878, 0.3956], ["Si", 0.8761, 0.6235, 0.402], ["Si", 0.0022, 0.252, 0.3517], ["Si", 0.2519, 0.0014, 0.3514], ["Si", 0.9971, 0.7455, 0.3514], ["Si", 0.2467, 0.4974, 0.3488], ["Si", 0.4934, 0.245, 0.3495], ["Si", 0.7555, 0.0016, 0.3502], ["Si", 0.5071, 0.7559, 0.35], ["Si", 0.7566, 0.5064, 0.351], ["Si", 0.125, 0.125, 0.3061], ["Si", 0.375, 0.375, 0.3061], ["Si", 0.125, 0.625, 0.3061], ["Si", 0.375, 0.875, 0.3061], ["Si", 0.625, 0.125, 0.3061], ["Si", 0.875, 0.375, 0.3061], ["Si", 0.625, 0.625, 0.3061], ["Si", 0.875, 0.875, 0.3061], ["Si", 0.0, 0.0, 0.2623], ["Si", 0.25, 0.25, 0.2623], ["Si", 0.0, 0.5, 0.2623], ["Si", 0.25, 0.75, 0.2623], ["Si", 0.5, 0.0, 0.2623], ["Si", 0.75, 0.25, 0.2623], ["Si", 0.5, 0.5, 0.2623], ["Si", 0.75, 0.75, 0.2623], ["Si", 0.125, 0.375, 0.2186], ["Si", 0.375, 0.125, 0.2186], ["Si", 0.125, 0.875, 0.2186], ["Si", 0.375, 0.625, 0.2186], ["Si", 0.625, 0.375, 0.2186], ["Si", 0.875, 0.125, 0.2186], ["Si", 0.625, 0.875, 0.2186], ["Si", 0.875, 0.625, 0.2186], ["Si", 0.0, 0.25, 0.1749], ["Si", 0.25, 0.0, 0.1749], ["Si", 0.0, 0.75, 0.1749], ["Si", 0.25, 0.5, 0.1749], ["Si", 0.5, 0.25, 0.1749], ["Si", 0.75, 0.0, 0.1749], ["Si", 0.5, 0.75, 0.1749], ["Si", 0.75, 0.5, 0.1749], ["Si", 0.125, 0.125, 0.1312], ["Si", 0.375, 0.375, 0.1312], ["Si", 0.125, 0.625, 0.1312], ["Si", 0.375, 0.875, 0.1312], ["Si", 0.625, 0.125, 0.1312], ["Si", 0.875, 0.375, 0.1312], ["Si", 0.625, 0.625, 0.1312], ["Si", 0.875, 0.875, 0.1312], ["Si", 0.0008, 0.0014, 0.0849], ["Si", 0.2448, 0.2507, 0.0863], ["Si", 0.0008, 0.5027, 0.0886], ["Si", 0.2491, 0.7498, 0.0857], ["Si", 0.5, 0.9986, 0.0859], ["Si", 0.7486, 0.2462, 0.087], ["Si", 0.4987, 0.503, 0.0876], ["Si", 0.7461, 0.752, 0.0872], ["Si", 0.1184, 0.3806, 0.0427], ["Si", 0.3687, 0.1209, 0.0432], ["Si", 0.1243, 0.8719, 0.0395], ["Si", 0.3781, 0.6277, 0.0413], ["Si", 0.6156, 0.3687, 0.0458], ["Si", 0.8737, 0.1272, 0.04], ["Si", 0.6207, 0.8695, 0.04], ["Si", 0.8763, 0.6278, 0.046], ["Si", 0.9663, 0.2888, 0.9988], ["Si", 0.2694, 0.9791, 0.9971], ["Si", 0.9739, 0.7657, 0.9977], ["Si", 0.2658, 0.4863, 0.0011], ["Si", 0.4661, 0.2696, 0.0014], ["Si", 0.7668, 0.9761, 0.9995], ["Si", 0.4756, 0.7675, 0.9924], ["Si", 0.7575, 0.4868, 0.0091], ["O", 0.2489, 0.6217, 0.7197], ["N", 0.8555, 0.4549, 0.5731], ["O", 0.0337, 0.2162, 0.6392], ["O", 0.8449, 0.3775, 0.6648], ["Hf", 0.3876, 0.3092, 0.8071], ["O", 0.6291, 0.6168, 0.6056], ["Al", 0.2107, 0.5204, 0.5998], ["Hf", 0.5257, 0.0522, 0.8309], ["N", 0.076, 0.9368, 0.8395], ["Hf", 0.8403, 0.3039, 0.5338], ["Al", 0.5083, 0.3121, 0.9094], ["O", 0.892, 0.0411, 0.786], ["Al", 0.4484, 0.2392, 0.6379], ["O", 0.1833, 0.092, 0.5681], ["N", 0.7532, 0.4936, 0.8094], ["O", 0.3806, 0.3785, 0.4486], ["N", 0.9436, 0.6279, 0.6541], ["O", 0.9919, 0.2726, 0.7448], ["O", 0.5066, 0.7189, 0.9414], ["O", 0.4465, 0.3381, 0.7441], ["O", 0.7092, 0.0183, 0.954], ["O", 0.5104, 0.2219, 0.9547], ["O", 0.8692, 0.8698, 0.9857], ["O", 0.3212, 0.0233, 0.8486], ["Al", 0.0372, 0.7841, 0.8202], ["O", 0.7162, 0.1813, 0.5481], ["O", 0.4587, 0.6382, 0.6829], ["Al", 0.5376, 0.1964, 0.7412], ["O", 0.259, 0.9757, 0.6721], ["Hf", 0.6791, 0.7448, 0.554], ["Al", 0.3718, 0.7661, 0.5853], ["Hf", 0.6506, 0.0839, 0.5923], ["O", 0.8112, 0.5997, 0.8916], ["Al", 0.1573, 0.2356, 0.5968], ["O", 0.9855, 0.9424, 0.6174], ["O", 0.1374, 0.634, 0.4529], ["O", 0.4693, 0.1034, 0.6014], ["O", 0.8818, 0.3283, 0.8601], ["O", 0.4607, 0.1535, 0.6922], ["O", 0.2054, 0.2817, 0.8181], ["O", 0.0572, 0.0054, 0.4836], ["O", 0.0169, 0.2583, 0.9516], ["Al", 0.5884, 0.6174, 0.7171], ["Hf", 0.3303, 0.4563, 0.707], ["O", 0.1618, 0.4887, 0.6586], ["O", 0.0035, 0.7179, 0.9471], ["Hf", 0.3072, 0.0052, 0.6066], ["O", 0.3374, 0.8456, 0.7413], ["O", 0.2482, 0.8147, 0.9018], ["O", 0.6779, 0.9116, 0.5739], ["O", 0.2134, 0.0342, 0.9523], ["Al", 0.5937, 0.5637, 0.8118], ["O", 0.5431, 0.9313, 0.8845], ["Al", 0.0066, 0.2981, 0.8985], ["O", 0.1175, 0.7687, 0.6788], ["O", 0.0157, 0.4864, 0.499], ["O", 0.9254, 0.073, 0.6994], ["O", 0.7148, 0.7309, 0.4905], ["Hf", 0.1641, 0.6194, 0.9019], ["Hf", 0.8022, 0.5436, 0.6269], ["N", 0.1936, 0.3816, 0.5719], ["N", 0.0042, 0.2329, 0.5405], ["O", 0.2183, 0.8103, 0.6096], ["O", 0.5057, 0.9646, 0.4836], ["Hf", 0.7514, 0.8671, 0.7629], ["Hf", 0.1113, 0.3888, 0.7804], ["Al", 0.1169, 0.3536, 0.5215], ["Al", 0.4201, 0.8532, 0.5078], ["Al", 0.9092, 0.4978, 0.8585], ["O", 0.6286, 0.925, 0.8018], ["O", 0.3761, 0.8783, 0.983], ["O", 0.0175, 0.6958, 0.8665], ["Al", 0.694, 0.9762, 0.9018], ["O", 0.2002, 0.3225, 0.7177], ["O", 0.6123, 0.1987, 0.794], ["O", 0.7834, 0.0957, 0.6383], ["O", 0.8675, 0.6995, 0.571], ["O", 0.9036, 0.7588, 0.7894], ["Al", 0.9469, 0.0761, 0.6412], ["O", 0.1628, 0.7682, 0.787], ["O", 0.2231, 0.5542, 0.9564], ["O", 0.0975, 0.622, 0.5764], ["N", 0.1966, 0.2424, 0.4862], ["O", 0.5267, 0.4212, 0.8247], ["O", 0.6862, 0.5632, 0.9719], ["Al", 0.1114, 0.1207, 0.5162], ["Al", 0.0831, 0.616, 0.6902], ["Al", 0.8965, 0.7352, 0.9032], ["O", 0.6093, 0.2716, 0.6302], ["O", 0.8776, 0.8745, 0.4538], ["O", 0.6476, 0.4959, 0.6812], ["Hf", 0.1899, 0.9942, 0.8905], ["O", 0.2924, 0.6239, 0.8542], ["O", 0.4241, 0.4113, 0.6522], ["Hf", 0.4254, 0.7773, 0.8799], ["O", 0.3903, 0.821, 0.8183], ["O", 0.3558, 0.6051, 0.6036], ["O", 0.3457, 0.9072, 0.5532], ["O", 0.4288, 0.8453, 0.6322], ["Hf", 0.2787, 0.1372, 0.6993], ["O", 0.723, 0.0966, 0.863], ["O", 0.9992, 0.5105, 0.8094], ["O", 0.4075, 0.1141, 0.7775], ["O", 0.4984, 0.6059, 0.7666], ["O", 0.4609, 0.4636, 0.917], ["O", 0.0123, 0.5112, 0.7284], ["N", 0.2786, 0.1981, 0.639], ["Hf", 0.2539, 0.9444, 0.7901], ["O", 0.47, 0.2223, 0.8625], ["Hf", 0.8607, 0.5885, 0.7659], ["O", 0.7994, 0.3199, 0.4714], ["Hf", 0.0208, 0.3588, 0.682], ["O", 0.635, 0.1383, 0.4506], ["Al", 0.9961, 0.1076, 0.7484], ["O", 0.6606, 0.3703, 0.8962], ["O", 0.8567, 0.3893, 0.9887], ["O", 0.5619, 0.6562, 0.8583], ["Al", 0.9606, 0.5694, 0.5511], ["Hf", 0.6125, 0.557, 0.9149], ["O", 0.4922, 0.7393, 0.5426], ["N", 0.7206, 0.6918, 0.7407], ["O", 0.316, 0.7868, 0.4738], ["O", 0.357, 0.3703, 0.9915], ["Al", 0.6874, 0.3381, 0.6731], ["Al", 0.4934, 0.558, 0.6333], ["O", 0.8339, 0.8852, 0.8868], ["Hf", 0.3063, 0.7939, 0.6794], ["Hf", 0.9163, 0.0362, 0.85], ["Al", 0.7615, 0.0889, 0.6946], ["O", 0.6957, 0.9613, 0.7147], ["O", 0.039, 0.1422, 0.8798], ["O", 0.2822, 0.4741, 0.7796], ["O", 0.6862, 0.2234, 0.7135], ["Hf", 0.0335, 0.7696, 0.6167], ["O", 0.1524, 0.0613, 0.7504], ["Hf", 0.3192, 0.6681, 0.7851], ["Hf", 0.6979, 0.3194, 0.8371], ["O", 0.0514, 0.4602, 0.8914]]}, "definitions": "The barrier for holes is the channel's valence edge less the insulator's, and that for electrons is the insulator's conduction edge less the channel's. By our own rule, the glass's valence edge passes over one filled level for every 20 anions, which in oxides usually puts it 0.2 to 0.7 eV under the highest, and with nitrogen can put it further. Its conduction edge passes over up to as many empty levels that are spread over fewer than ten atoms.", "run_times": ["r²SCAN and HSE06 on the channel's crystal in our DFT code (8 atoms): 26 s on 16 vCPUs (Intel Xeon).", "melt, quench and vibrations of the glass with PET-MAD, 6 runs (112 atoms): 1,191 to 1,265 s each on 4 vCPUs (Intel Xeon).", "r²SCAN relaxation of the glass in our DFT code, 6 runs (112 atoms): 150 to 450 s each on 16 vCPUs (AMD EPYC).", "levels of the glass in our DFT code, once with HSE06 and twice with dielectric-dependent PBE0, 6 runs (112 atoms): 351 to 1,227 s each on 16 vCPUs (AMD EPYC, Intel Xeon).", "melt and quench of the insulator on the channel with PET-MAD, 10 runs (226 atoms): 551 to 1,450 s each on 16 vCPUs (AMD EPYC, Intel Xeon).", "r²SCAN relaxation of the stack in our DFT code, 10 runs (226 atoms): 124 to 373 s each on 16 vCPUs (AMD EPYC, Intel Xeon)."]}